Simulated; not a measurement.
{"formula": "Ni14AlAs", "space_group": "P4/mmm", "property": "Bader charges", "method": {"name": "r²SCAN, with Bader's analysis of the density", "program": "our DFT code", "known_error": "In our tests on over 100 crystals, our DFT code's and VASP's mean charges of an element differed by 0.01 e in the median, and by about 0.3 e at most, in perchlorates, where our DFT code's match a calculation with all the electrons."}, "notes": ["Sites are numbered by element in the order of the structure's list, and are given only where an element's atoms differ by 0.05 e or more.", "A Bader charge is not an oxidation state: in a salt it's usually smaller, and in an alloy it also counts how the atoms share the space.", "Our own script averages the atoms' charges, and gives any maximum of the density on a bond between two like atoms of a non-metal or metalloid to those atoms.", "Electrons between the atoms, as in an electride, count as an atom's unless the density has a maximum there.", "The remaining notes are on the crystal's structure and ground state.", "r²SCAN can give a metal moments that are too large, or that the real one lacks, and can choose the wrong order."], "caution": "The crystal's structure or ground state is in some doubt; see the notes after the results.", "structure": {"cell": {"a": 4.974, "c": 6.997}, "sites": [["Ni", "1a", 0, 0, 0], ["Ni", "1c", 0.5, 0.5, 0], ["Ni", "2e", 0, 0.5, 0.5], ["Ni", "2f", 0, 0.5, 0], ["Ni", "8r", 0.2497, 0.2497, 0.2452], ["Al", "1b", 0, 0, 0.5], ["As", "1d", 0.5, 0.5, 0.5]], "relaxed_in": "r²SCAN", "starting_structure": "a calculated one from the Alexandria database"}, "values": {"mean_charges_e": {"Ni": -0.13, "Al": 2.03, "As": -0.16}, "charges_of_unlike_sites_e": {"Ni1": 0.04, "Ni2": 0.02, "Ni3": -0.33, "Ni4": 0.0, "Ni5": -0.16}, "mean_basin_volumes_Å3": {"Ni": 11.0, "Al": 5.0, "As": 13.8}}, "ground_state": {"method": "r²SCAN", "program": "our DFT code", "energy_above_hull_meV_per_atom": 50, "magnetic_order": "ferromagnetic", "kind_of_order_is_decided_in_this_method": false}, "notes_on_the_results": {"notes": ["The remaining notes are on the crystal's structure and ground state.", "The magnetic order is undecided, since the lowest states are too close to rank with confidence."]}, "run_times": {"this_property": ["Our DFT code, r²SCAN single point with Bader charges (16 atoms, 1,200 k-points, spin-polarised): 2.1 min on 16 vCPUs (AMD EPYC)."]}}